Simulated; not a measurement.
{"series": "Sharp joins with Al3Ir(11-20)", "what_changes": "the other conductor, and with it the match of the lattices", "about": "These values are gathered from the members' own records, and the series may have further members that aren't given here. A pair of members is compared in the methods that have both. The methods disagree on it if two put it in opposite orders, each by more than any stated margin, and it's otherwise too close to tell if one is within that margin. Signs are counted likewise. A percentage is null where the mean size is within the margin. Agreement between methods doesn't show that they're right.", "quantities": [{"quantity": "the specific resistance at 300 K, in fΩ m²", "methods_and_checks": ["Landauer transmission at zero bias between perfect leads, by plane-wave DFT, with every method on one structure. The value is 1/G − (1/G₁ + 1/G₂)/2, where G₁ and G₂ are the ballistic conductances of the two leads alone. This method missed its lab check. On sharp joins of 27 pairs of elemental metals, the main method differed from the resistances measured in cold, mostly sputtered multilayers by a factor of 1.8 on average, with 16 too high, and several off by over threefold. A magnet counted by a quarter of the sum of its two spins' resistances. Without the 4 pairs that mix most in those samples the mean factor was 1.6. Where two pairs' measurements differ by over 75%, it ordered them rightly 83% of the time. Through a layer of h-BN it was many orders of magnitude under the one measurement, whose transferred sheet may not have been in clean contact. We found no usable measurement for a conducting liner, a residue or a compound's join."], "members": [{"member": "Cu(111)", "note": "21:2 cells of Cu:Al3Ir, with their closest rows 0° apart and strains of up to 2.6%. Other forms, in r²SCAN: 4.81 (0.01 J/m² higher).", "r²SCAN": 4.76, "PBEsol": 3.49, "LAK": 4.82, "PBEsol+SOC": 3.62}, {"member": "Mo(110)", "note": "9:1 cells of Mo:Al3Ir, with their closest rows 0° apart and strains of up to 2.8%.", "r²SCAN": 6.51, "PBEsol": 4.97, "LAK": 6.78, "PBEsol+SOC": 4.99}, {"member": "Ru(0001)", "note": "17:2 cells of Ru:Al3Ir, with their closest rows 9° apart and strains of up to 2.5%. In r²SCAN and LAK: a crystal has few channels. Other forms, in r²SCAN: 6.5 (0.00 J/m² higher).", "r²SCAN": 6.31, "PBEsol": 4.93, "LAK": 6.33, "PBEsol+SOC": 5.02}], "agreement": {"margin": 0.02, "all methods": {"on_each_member's_sign": {"agree": 3, "disagree": 0}, "on_each_pair's_order": {"agree": 2, "disagree": 1}}, "PBEsol against r²SCAN": {"on_each_member's_sign": {"agree": 3, "disagree": 0}, "on_each_pair's_order": {"agree": 3, "disagree": 0}, "mean_difference": -1.4, "mean_absolute_difference_as_percent_of_the_mean_size": 23.8, "mean_absolute_difference_in_changes_between_members_as_percent_of_their_mean_size": 15.4}, "LAK against r²SCAN": {"on_each_member's_sign": {"agree": 3, "disagree": 0}, "on_each_pair's_order": {"agree": 3, "disagree": 0}, "mean_difference": 0.117, "mean_absolute_difference_as_percent_of_the_mean_size": 2.0, "mean_absolute_difference_in_changes_between_members_as_percent_of_their_mean_size": 14.3}, "PBEsol+SOC against r²SCAN": {"on_each_member's_sign": {"agree": 3, "disagree": 0}, "on_each_pair's_order": {"agree": 2, "disagree": 1}, "mean_difference": -1.32, "mean_absolute_difference_as_percent_of_the_mean_size": 22.5, "mean_absolute_difference_in_changes_between_members_as_percent_of_their_mean_size": 21.7}}}, {"quantity": "the work of adhesion (the least, where several interfaces were parted), in J/m²", "methods_and_checks": ["Plane-wave DFT, at 0 K, with the other methods as single points. Works of adhesion missed our lab check, on 12 similar pairs, nearly all with Cu. Clean cells at 0 K differed from the measurements, most of which were made hot, by 99% of their size on average (10 too high)."], "members": [{"member": "Cu(111)", "note": "21:2 cells of Cu:Al3Ir, with their closest rows 0° apart and strains of up to 2.6%.", "r²SCAN": 2.55, "PBEsol": 2.72, "RPBE": 1.98}, {"member": "Mo(110)", "note": "9:1 cells of Mo:Al3Ir, with their closest rows 0° apart and strains of up to 2.8%.", "r²SCAN": 4.13, "PBEsol": 4.25, "RPBE": 3.53}, {"member": "Ru(0001)", "note": "17:2 cells of Ru:Al3Ir, with their closest rows 9° apart and strains of up to 2.5%.", "r²SCAN": 4.09, "PBEsol": 4.29, "RPBE": 3.44}], "agreement": {"margin": 0.05, "all methods": {"on_each_member's_sign": {"agree": 3, "disagree": 0}, "on_each_pair's_order": {"agree": 2, "disagree": 0, "too_close_to_tell": 1}}, "PBEsol against r²SCAN": {"on_each_member's_sign": {"agree": 3, "disagree": 0}, "on_each_pair's_order": {"agree": 2, "disagree": 0, "too_close_to_tell": 1}, "mean_difference": 0.163, "mean_absolute_difference_as_percent_of_the_mean_size": 4.5, "mean_absolute_difference_in_changes_between_members_as_percent_of_their_mean_size": 5.1}, "RPBE against r²SCAN": {"on_each_member's_sign": {"agree": 3, "disagree": 0}, "on_each_pair's_order": {"agree": 2, "disagree": 0, "too_close_to_tell": 1}, "mean_difference": -0.607, "mean_absolute_difference_as_percent_of_the_mean_size": 16.9, "mean_absolute_difference_in_changes_between_members_as_percent_of_their_mean_size": 5.1}}}]}